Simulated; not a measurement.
{"formula": "SrPt5Ga3", "space_group": "Cmcm", "property": "relaxed structure and formation energy", "method": {"name": "r²SCAN", "program": "our DFT code", "known_error": "On alloys and other crystals with few anions or none in our tests, it missed measured formation enthalpies by 0.05 eV per atom and volumes by 1.5% on average. Its competing phases and elements may have used any of our builds. Put on one zero, their energies agreed within 0.13 meV per atom in nine of ten, but about one magnetic run in fifty ended in another state."}, "notes": ["A learned potential took the relaxation's first steps, and DFT finished it. No distortion of lower symmetry was looked for, except any that an order of spins or orbitals brings, so the crystal may be unstable against one.", "The values with spin–orbit coupling rest on a further run, with no atom moved. All the others leave it out. In our tests on six compounds, our DFT code and VASP differed by 0.01 eV per atom on average in the coupling's effect on the formation energy.", "The hull is built from a list of measured and predicted phases of these elements, in the same method. Most of those were relaxed by a learned potential and then loosely by DFT, which in a few left the potential's cell as it was.", "In our tests the cohesive energies of 22 transition metals missed by 0.4 eV per atom on average, and a compound carries its elements' errors in proportion.", "The states at the Fermi level are averaged over about 0.1 eV.", "A label such as Pt1 counts that element's sites, in the structure's order.", "The formation energy is relative to fcc Sr (ferromagnetic in r²SCAN, unlike the real metal; the moments lower that metal by about 8 meV per Sr atom), fcc Pt and α-Ga.", "Our list of phases has no other structure of this formula, so none was compared."], "values": {"formation_energy_eV_per_atom": -0.753, "energy_above_hull_meV_per_atom": 71, "cohesive_energy_eV_per_atom": 5.05, "band_gap_eV": 0.0, "states_at_fermi_level_per_eV_per_atom": 0.34, "unenhanced_sommerfeld_coefficient_mJ_per_K2_per_mol_of_atoms": 0.8, "density_g_per_cm3": 12.67, "volume_Å3_per_atom": 18.53, "magnetic_order": "none", "formation_energy_with_spin_orbit_eV_per_atom": -0.719, "band_gap_with_spin_orbit_eV": 0.0, "states_at_fermi_level_with_spin_orbit_per_eV_per_atom": 0.34, "dimensions_of_bonding": 3, "is_polar": false, "nearest_neighbours_Å": {"Pt–Ga": 2.39, "Sr–Ga": 3.38}, "neighbours": {"Sr": "7 Ga (4 at 3.38, 1 at 3.52 and 2 at 3.58 Å), 12 Pt at 3.50 to 3.91 Å and 2 Sr at 4.06 Å", "Pt1": "4 Ga at 2.60 Å, 6 Pt (2 at 2.73 and 4 at 2.80 Å) and 2 Sr at 3.84 Å [2 more Ga at 3.45 Å]", "Pt2": "4 Ga (1 at 2.39, 1 at 2.56 and 2 at 2.71 Å), 5 Pt (1 at 2.73, 2 at 2.94 and 2 at 3.03 Å) and 2 Sr at 3.50 Å", "Pt3": "4 Ga (1 at 2.52, 1 at 2.53 and 2 at 2.54 Å), 5 Pt (1 at 2.71, 2 at 2.80 and 2 at 2.94 Å) and 2 Sr at 3.72 Å", "Ga1": "6 Pt (4 at 2.54 and 2 at 2.56 Å) and 3 Sr (1 at 3.52 and 2 at 3.58 Å) [2 more Pt at 3.45 Å]", "Ga2": "7 Pt at 2.39 to 2.71 Å, 1 Ga at 3.25 Å and 2 Sr at 3.38 Å"}, "lowest_mixture_of_other_formulas": [{"formula": "SrPt3Ga2", "space_group": "P6/mmm", "share_of_atoms": 0.667, "formation_energy_eV_per_atom": -0.947, "structure_is_by_analogy": true}, {"formula": "Pt2Ga", "space_group": "Pnma", "share_of_atoms": 0.333, "formation_energy_eV_per_atom": -0.576, "structure_is_by_analogy": true}], "energy_above_that_mixture_meV_per_atom": 71}, "structure": {"cell": {"a": 4.062, "b": 12.932, "c": 12.696}, "sites": [["Sr", "4c", 0, 0.1666, 0.25], ["Pt", "4a", 0, 0, 0], ["Pt", "8f", 0, 0.199, 0.572], ["Pt", "8f", 0, 0.4499, 0.1431], ["Ga", "4c", 0, 0.8947, 0.25], ["Ga", "8f", 0, 0.3815, 0.5432]], "relaxed_in": "r²SCAN", "before_relaxation": {"source": "a calculated one from the Alexandria database", "space_group": "Cmcm", "cell": {"a": 4.097, "b": 13.057, "c": 12.816}, "sites": [["Sr", "4c", 0, 0.1679, 0.25], ["Pt", "4a", 0, 0, 0], ["Pt", "8f", 0, 0.1986, 0.5724], ["Pt", "8f", 0, 0.4497, 0.1431], ["Ga", "4c", 0, 0.8966, 0.25], ["Ga", "8f", 0, 0.3812, 0.5437]]}}, "notes_on_the_results": {"notes": ["No lower state came from starting with parallel spins."]}, "run_times": {"relaxation_and_ground_state": ["The learned potential PET-MAD, first guess at the structure, which DFT may not use (18 atoms): 19 s on 4 vCPUs (AMD EPYC).", "Our DFT code, r²SCAN single point, 2 runs (18 atoms): 24 s (96 k-points, light settings) and 38 s (40 k-points, spin-polarised) on 4 vCPUs (Intel Xeon).", "Our DFT code, r²SCAN single point, 3 runs (18 atoms): from 11 s to 15 s (both of those: 96 k-points, spin-polarised, light settings) on 16 vCPUs (Intel Xeon), summing to 41 s.", "Our DFT code, r²SCAN relaxation (18 atoms, 108 k-points, 6 steps): 25 s on 16 vCPUs (Intel Xeon).", "Our DFT code, r²SCAN single point with band energies (18 atoms, 180 k-points, bands at 124 k-points): 32 s on 16 vCPUs (Intel Xeon).", "Our DFT code, r²SCAN single point with density of states (18 atoms, 96 k-points, 768-point k-mesh for the density of states): 43 s on 16 vCPUs (Intel Xeon).", "Our DFT code, r²SCAN+SOC single point with density of states (18 atoms, 96 k-points, 768-point k-mesh for the density of states): 3.7 min on 16 vCPUs (Intel Xeon).", "Together these used 1.7 vCPU-hours."]}}